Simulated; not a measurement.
{"formula": "Ho2RhGe2", "space_group": "C2/m", "property": "Bader charges", "method": {"name": "r²SCAN, with Bader's analysis of the density", "program": "our DFT code", "known_error": "In our tests on ten compounds of lanthanides with 4f in the core, our DFT code's charge on the lanthanide was 0.03 to 0.08 e higher than VASP's, and no other element's differed by more."}, "notes": ["Sites are numbered by element in the order of the structure's list, and are given only where an element's atoms differ by 0.05 e or more.", "A Bader charge is not an oxidation state: in a salt it's usually smaller, and in an alloy it also counts how the atoms share the space.", "Our own script averages the atoms' charges, and gives any maximum of the density on a bond between two like atoms of a non-metal or metalloid to those atoms.", "Electrons between the atoms, as in an electride, count as an atom's unless the density has a maximum there.", "The remaining notes are on the crystal's structure and ground state.", "Ho is calculated as trivalent, with its 4f electrons held in the core, so their moment and levels are left out. Its PAW file is pslibrary's, regenerated with an added f projector that was set by agreement with VASP."], "values": {"mean_charges_e": {"Ho": 1.56, "Rh": -1.2, "Ge": -0.96}, "charges_of_unlike_sites_e": {"Ge1": -0.57, "Ge2": -1.34}, "mean_basin_volumes_Å3": {"Ho": 16.7, "Rh": 22.0, "Ge": 22.7}}, "structure": {"cell": {"a": 10.405, "b": 4.264, "c": 10.217, "beta": 117.02}, "sites": [["Ho", "4i", 0.0102, 0, 0.3315], ["Ho", "4i", 0.1885, 0, 0.1169], ["Rh", "4i", 0.272, 0, 0.6586], ["Ge", "4i", 0.3563, 0, 0.4419], ["Ge", "4i", 0.4793, 0, 0.1157]], "relaxed_in": "r²SCAN", "starting_structure": "a calculated one from the Materials Project"}, "ground_state": {"method": "r²SCAN", "program": "our DFT code", "energy_above_hull_meV_per_atom": 0, "magnetic_order_without_4f_moments": "none"}, "run_times": {"this_property": ["Our DFT code, r²SCAN single point with Bader charges (10 atoms, 480 k-points): 22 s on 16 vCPUs (AMD EPYC)."]}}